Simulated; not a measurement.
{"series": "Capture at the levels of Si_Ga–v_Ga in crystalline InGaZnO₄, with Ga and Zn ordered in rows", "what_changes": "the charge", "about": "These values are gathered from the members' own records, and the series may have further members that aren't given here. A pair of members is compared in the methods that have both. The methods disagree on it if two put it in opposite orders, each by more than any stated margin, and it's otherwise too close to tell if one is within that margin. Signs are counted likewise. A percentage is null where the mean size is within the margin. Agreement between methods doesn't show that they're right.", "quantities": [{"quantity": "the level above the valence band, in eV", "methods_and_checks": ["DFT, in supercells of 120 to 224 sites, with the screened hybrid HSE06, r²SCAN with 1/ε∞ of exact exchange (DD-r²SCAN), the middle-range hybrid HISS and plain r²SCAN. Each has its own band edges and its own curves, along the line between the two charges' minima. A small v is a vacancy. HSE06's levels passed their lab check, missing 55 measured ones, mostly in Si, Ge and GaN, by 0.13 eV on average (10% of the gap), while HISS's and r²SCAN's failed it. HSE06's differences within a host missed by 0.14 eV, nearly their own mean size, its only three in oxides were about 0.4 eV too shallow, and no gate oxide or silicon nitride was checked."], "members": [{"member": "(+1/0)", "note": "0 is never the stable charge. Its own record has further notes.", "HSE06": 1.61, "DD-r²SCAN": 2.19, "HISS": 2.16, "r²SCAN": 0.59}, {"member": "(-1/-2)", "note": "-1 is never the stable charge. Its own record has further notes.", "HSE06": 1.36, "DD-r²SCAN": 2.02, "HISS": 1.91, "r²SCAN": 0.75}], "agreement": {"margin": 0.03, "all methods": {"on_each_member's_sign": {"disagree": 0}, "on_each_pair's_order": {"agree": 0}}, "DD-r²SCAN against HSE06": {"on_each_member's_sign": {"disagree": 0}, "on_each_pair's_order": {"disagree": 0}, "mean_difference": 0.62, "mean_absolute_difference_as_percent_of_the_mean_size": 41.8, "mean_absolute_difference_in_changes_between_members_as_percent_of_their_mean_size": 32.0}, "HISS against HSE06": {"on_each_member's_sign": {"disagree": 0}, "on_each_pair's_order": {"disagree": 0}, "mean_difference": 0.55, "mean_absolute_difference_as_percent_of_the_mean_size": 37.0, "mean_absolute_difference_in_changes_between_members_as_percent_of_their_mean_size": 0.0}, "r²SCAN against HSE06": {"on_each_member's_sign": {"disagree": 0}, "on_each_pair's_order": {"agree": 0}, "mean_difference": -0.815, "mean_absolute_difference_as_percent_of_the_mean_size": 54.9, "mean_absolute_difference_in_changes_between_members_as_percent_of_their_mean_size": 164.0}}}, {"quantity": "the mean of the two charges' relaxation energies, in eV", "methods_and_checks": ["DFT, in supercells of 120 to 224 sites, with the screened hybrid HSE06, r²SCAN with 1/ε∞ of exact exchange (DD-r²SCAN), the middle-range hybrid HISS and plain r²SCAN. Each has its own band edges and its own curves, along the line between the two charges' minima. A small v is a vacancy. These missed their lab check: 20 in HSE06, mostly in GaN, were too large by 0.17 eV on average (53% of their mean), as an offset and not a factor, though changes within a host were good to 28%."], "members": [{"member": "(+1/0)", "note": "0 is never the stable charge. Its own record has further notes.", "HSE06": 1.47, "DD-r²SCAN": 1.57, "HISS": 1.64, "r²SCAN": 1.05}, {"member": "(-1/-2)", "note": "-1 is never the stable charge. Its own record has further notes.", "HSE06": 0.96, "DD-r²SCAN": 1.17, "HISS": 1.29, "r²SCAN": 0.47}], "agreement": {"margin": 0.03, "all methods": {"on_each_member's_sign": {"disagree": 0}, "on_each_pair's_order": {"disagree": 0}}, "DD-r²SCAN against HSE06": {"on_each_member's_sign": {"disagree": 0}, "on_each_pair's_order": {"disagree": 0}, "mean_difference": 0.155, "mean_absolute_difference_as_percent_of_the_mean_size": 12.8, "mean_absolute_difference_in_changes_between_members_as_percent_of_their_mean_size": 21.6}, "HISS against HSE06": {"on_each_member's_sign": {"disagree": 0}, "on_each_pair's_order": {"disagree": 0}, "mean_difference": 0.25, "mean_absolute_difference_as_percent_of_the_mean_size": 20.6, "mean_absolute_difference_in_changes_between_members_as_percent_of_their_mean_size": 31.4}, "r²SCAN against HSE06": {"on_each_member's_sign": {"disagree": 0}, "on_each_pair's_order": {"disagree": 0}, "mean_difference": -0.455, "mean_absolute_difference_as_percent_of_the_mean_size": 37.4, "mean_absolute_difference_in_changes_between_members_as_percent_of_their_mean_size": 13.7}}}, {"quantity": "the classical barrier to capturing an electron, in eV, where the level is in the gap and the curves give one under 2.5", "methods_and_checks": ["DFT, in supercells of 120 to 224 sites, with the screened hybrid HSE06, r²SCAN with 1/ε∞ of exact exchange (DD-r²SCAN), the middle-range hybrid HISS and plain r²SCAN. Each has its own band edges and its own curves, along the line between the two charges' minima. A small v is a vacancy. These missed their lab check: half of 16 in HSE06 were 0.12 to 2.3 eV where the measured activation energy is under 0.09, so a high one doesn't show that the real capture is slow."], "members": [{"member": "(+1/0)", "note": "0 is never the stable charge. Its own record has further notes.", "HSE06": 0.0, "DD-r²SCAN": 0.01, "HISS": 0.01, "r²SCAN": 0.0}, {"member": "(-1/-2)", "note": "-1 is never the stable charge. Its own record has further notes.", "HSE06": 0.05, "HISS": 0.09}]}, {"quantity": "the classical barrier to capturing a hole, in eV, where the level is in the gap and the curves give one under 2.5", "methods_and_checks": ["DFT, in supercells of 120 to 224 sites, with the screened hybrid HSE06, r²SCAN with 1/ε∞ of exact exchange (DD-r²SCAN), the middle-range hybrid HISS and plain r²SCAN. Each has its own band edges and its own curves, along the line between the two charges' minima. A small v is a vacancy. These missed their lab check: half of 16 in HSE06 were 0.12 to 2.3 eV where the measured activation energy is under 0.09, so a high one doesn't show that the real capture is slow."], "members": [{"member": "(+1/0)", "note": "0 is never the stable charge. Its own record has further notes. HSE06's, DD-r²SCAN's and HISS's rest on an extended curve.", "HSE06": 0.01, "HISS": 0.07, "r²SCAN": 0.02}, {"member": "(-1/-2)", "note": "-1 is never the stable charge. Its own record has further notes. HSE06's, HISS's and r²SCAN's rest on an extended curve.", "r²SCAN": 0.07}]}]}